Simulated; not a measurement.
{"formula": "Ni5Ge3", "space_group": "C2/c", "property": "Bader charges", "method": {"name": "r²SCAN, with Bader's analysis of the density", "program": "our DFT code", "known_error": "In our tests on over 100 crystals, our DFT code's and VASP's mean charges of an element differed by 0.01 e in the median, and by about 0.3 e at most, in perchlorates, where our DFT code's match a calculation with all the electrons."}, "notes": ["Sites are numbered by element in the order of the structure's list, and are given only where an element's atoms differ by 0.05 e or more.", "A Bader charge is not an oxidation state: in a salt it's usually smaller, and in an alloy it also counts how the atoms share the space.", "Our own script averages the atoms' charges, and gives any maximum of the density on a bond between two like atoms of a non-metal or metalloid to those atoms.", "Electrons between the atoms, as in an electride, count as an atom's unless the density has a maximum there."], "structure": {"cell": {"a": 10.722, "b": 6.674, "c": 6.308, "beta": 120.88}, "sites": [["Ni", "4c", 0.25, 0.25, 0], ["Ni", "8f", 0.0728, 0.2438, 0.1454], ["Ni", "8f", 0.174, 0.4135, 0.586], ["Ge", "4e", 0, 0.6032, 0.25], ["Ge", "8f", 0.1509, 0.0662, 0.5489]], "relaxed_in": "r²SCAN", "starting_structure": "a calculated one from the Materials Project"}, "values": {"mean_charges_e": {"Ni": -0.11, "Ge": 0.18}, "charges_of_unlike_sites_e": {"Ni1": -0.04, "Ni2": -0.08, "Ni3": -0.17}, "mean_basin_volumes_Å3": {"Ni": 11.0, "Ge": 13.9}}, "ground_state": {"method": "r²SCAN", "program": "our DFT code", "energy_above_hull_meV_per_atom": 0, "magnetic_order": "none"}, "notes_on_the_results": {"notes": ["The remaining notes are on the crystal's structure and ground state.", "The crystal's relaxation began in space group C2 with 16 atoms in the primitive cell, and ended within 0.03 Å of the higher symmetry of space group C2/c."]}, "run_times": {"this_property": ["Our DFT code, r²SCAN single point with Bader charges (16 atoms, 480 k-points): 31 s on 16 vCPUs (AMD EPYC)."]}}